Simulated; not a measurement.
{"formula": "ErSi2", "space_group": "P6/mmm", "property": "relaxed structure and ground state", "method": {"name": "PBE+D3", "program": "our DFT code", "in_general": "The crystal is relaxed with density functional theory in our DFT code, a plane-wave PAW code, using PBE+D3, with spin. That is PBE, a GGA functional, with the D3(BJ) correction for dispersion forces. DFT starts from a learned potential's guess (PET-MAD or PET-OMat) where that lies near the starting structure, and from the starting structure too where the guess goes far. A few collinear magnetic orders are tried wherever a moment survives, and the relaxation keeps the starting symmetry unless such an order lowers it. All this is at 0 K, for perfectly ordered crystals, without zero-point energy, spin–orbit coupling or a Hubbard U.", "caveats": ["Holding 4f in the core can leave false steps in formation energy against La and Lu, which keep it in the valence. We haven't measured them in PBE+D3. A frozen 4f shell overstates the lanthanides' contraction. In our r²SCAN tests against measured cells, insulators' volumes were typically 2% too large with Pr or Nd and 1 to 2% too small with Dy to Tm, against 0.5% too large with Y, La or Lu.", "The real crystal lacks some of its Si. This is the ideal structure, with none missing.", "Our PAW files hold the 4f electrons of Er in the core, as those of a trivalent ion, so its 4f moments and levels are left out unless a method treats that shell by name."]}, "notes": ["Er is calculated as trivalent, with its 4f electrons held in the core, so their moment and levels are left out. Its PAW file is pslibrary's, regenerated by Quantum ESPRESSO 7.5's atomic code with an added f projector that was set by agreement with VASP.", "Holding 4f in the core can leave false steps in formation energy against La and Lu, which keep it in the valence. We haven't measured them in PBE+D3. A frozen 4f shell overstates the lanthanides' contraction. In our r²SCAN tests against measured cells, insulators' volumes were typically 2% too large with Pr or Nd and 1 to 2% too small with Dy to Tm, against 0.5% too large with Y, La or Lu."], "values": {"volume_Å3_per_atom": 18.0, "density_g_per_cm3": 6.87, "formation_energy_eV_per_atom": -0.572, "band_gap_eV": 0.0, "magnetic_order_without_4f_moments": "none"}, "structure": {"cell": {"a": 4.047, "c": 3.806}, "sites": [["Er", "1a", 0, 0, 0], ["Si", "2d", "1/3", "2/3", 0.5]], "relaxed_in": "PBE+D3", "starting_structure": "a calculated one from the Materials Project", "before_relaxation": {"space_group": "P6/mmm", "cell": {"a": 4.07, "c": 3.862}, "sites": [["Er", "1a", 0, 0, 0], ["Si", "2d", "1/3", "2/3", 0.5]]}}, "notes_on_the_results": {"notes": ["Relaxed ErSi₂: space group P6/mmm, 3 atoms in the primitive cell, 18.00 Å³ per atom, 6.87 g/cm³", "Neighbours: Er has 12 Si at 3.01 Å. Si has 3 Si at 2.34 Å and 6 Er at 3.01 Å. The shortest Er–Er distance is 3.81 Å.", "Formation energy: −0.572 eV per atom, from hcp Er (space group P6_3/mmc) and Si (space group Fd-3m).", "Magnetism: no moments. No lower state came from starting with parallel or opposed spins. Er's 4f moment is left out, since its 4f electrons are held in the core.", "Band gap (PBE+D3): none, so it is a metal. The density of states at the Fermi level, averaged over about 0.1 eV, is 0.63 per eV per atom."]}, "run_times": {"this_calculation": ["The learned potential PET-OMat, first guess at the structure, which DFT may not use (3 atoms): 8 s on 4 vCPUs (AMD EPYC).", "Our DFT code, PBE+D3 single point, 11 runs: from 2 s (3 atoms, 810 k-points, light settings) to 20 s (6 atoms, 450 k-points, spin-polarised, light settings) on 4 vCPUs (Intel Xeon), summing to 94 s.", "Our DFT code, PBE+D3 relaxation, 2 runs (3 atoms, 5 steps): 18 s (810 k-points) and 58 s (4,608 k-points) on 4 vCPUs (Intel Xeon).", "Our DFT code, PBE+D3 single point with band energies (3 atoms, 10×10×10 k-mesh, bands at 288 k-points): 3 s on 4 vCPUs (AMD EPYC).", "s-dftd3, D3 dispersion energies at several volumes (3 atoms): 2 s on 4 vCPUs (AMD EPYC).", "Together these used 12 vCPU-minutes."]}}